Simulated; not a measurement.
{"formula": "NaTlCuCl6", "space_group": "C2", "property": "refractive index and optical absorption", "method": {"name": "r²SCAN+rVV10 by independent particles, moved to HSE06's gap, without excitons, local fields, phonons or spin–orbit coupling", "program": "dft", "known_error": "We have no test on magnets, and in our tests on 54 other crystals with direct gaps over 1.2 eV, it missed the refractive index measured below the gap by 3% on average."}, "notes": ["The onsets share the error of HSE06's gap. In our tests on 44 magnetic insulators of 3d metals, HSE06 missed the measured gap, mostly an edge of absorption, by 0.7 eV on average, and was usually too wide.", "The remaining notes are on the crystal's structure and ground state.", "r²SCAN binds monovalent Cu in halides too weakly against divalent Cu and the metal, by 0.3 to 0.5 eV for each Cu atom in our tests against measurement. So it makes the real CuCl, CuBr and CuI unstable, and halides with less Cu too stable.", "Without a U, the gap in r²SCAN+rVV10 of a compound with moments on an open d shell can be several times too narrow.", "r²SCAN+rVV10 can choose the wrong magnetic order, or give one to a crystal that really has none."], "caution": "Some of these results are doubtful; see the notes after them.", "structure": {"cell": {"a": 6.732, "b": 10.672, "c": 6.075, "beta": 94.03}, "sites": [["Na", "2a", 0, 0, 0], ["Tl", "2b", 0, 0.6706, 0.5], ["Cu", "2b", 0, 0.3239, 0.5], ["Cl", "4c", 0.1361, 0.4783, 0.7335], ["Cl", "4c", 0.1642, 0.1736, 0.7162], ["Cl", "4c", 0.1832, 0.8194, 0.7604]], "relaxed_in": "r²SCAN+rVV10", "starting_structure": "a calculated one from the Alexandria database"}, "values": {"refractive_index_at_long_wavelengths": 1.85, "electronic_permittivity": 3.42, "refractive_index_at_589_nm": 1.9, "refractive_index_at_589_nm_by_polarisation": {"at 41° from a": 1.79, "at 45° from c": 1.94, "along b": 1.96}, "birefringence_at_long_wavelengths": 0.149, "birefringence_at_589_nm": 0.178, "abbe_number": 22, "onset_of_direct_absorption_at_1_per_μm_eV": 3.4, "onset_above_band_gap_eV": 0.43, "onset_of_direct_absorption_at_10_per_μm_eV": 4.28, "direct_absorption_at_589_nm_per_μm": 0, "efficiency_of_an_ideal_solar_cell_0.5_μm_thick_by_direct_absorption_percent": 1.9}, "ground_state": {"method": "r²SCAN+rVV10", "program": "dft", "energy_above_hull_meV_per_atom": 17, "magnetic_order": "antiferromagnetic"}, "notes_on_the_results": {"notes": ["Every transition is moved up by 2.01 eV, which makes the least direct gap 3.04 eV, as in HSE06. The band gap in HSE06 is 2.98 eV, and without phonons nothing is absorbed between the two.", "The transition across r²SCAN+rVV10's least direct gap is forbidden or nearly so: its Kane energy 2|p|²/m is under 0.01 eV. No transition at that point up to 3.0 eV higher has a mean Kane energy of 1 eV.", "Direct absorption that is under 1 per μm, but can still matter in a thick piece, begins at the least direct gap of 3.04 eV.", "Some polarisation reaches 1 per μm at 3.06 eV, and each has done so by 3.42 eV. But they don't all reach it at once until 4.04 eV.", "Up to 10 eV, the mean ε₂, smoothed by 0.1 eV, has peaks of 0.81 at 4.3 eV, 2.5 at 5.2 eV, 3.4 at 6.1 eV and 1.9 at 7.9 eV.", "Sunlight (AM1.5G) offers 2.0 mA/cm² above the band gap of 2.98 eV, of which a film 500 nm thick on a mirror, with no reflection at its front, absorbs 0.8 by direct transitions. With only the radiative loss of a perfect absorber with that gap, a film's efficiency would be 1.9%. That is as uncertain as the absorption near the edge.", "The shift exceeds the gap that it corrects, so the strength of the absorption near the edge is uncertain. Where that absorption is strong, the index is uncertain too, even at long wavelengths. In a magnet one shift for all transitions is crude, and those within an ion's own shell, which colour many such crystals, are missing. If p, d or f levels of Tl form a band edge, spin–orbit coupling mixes them, which can brighten a weak or forbidden transition, though not one that parity forbids, and can shrink the spread between polarisations.", "The remaining notes are on the crystal's structure and ground state.", "The crystal's relaxation began in space group P312 with 9 atoms in the primitive cell, and didn't keep that symmetry."]}, "run_times": {"this_property": ["HSE06 single point with band energies (18 atoms, 18 k-points, bands at 6 k-points, spin-polarised): 95 s on 16 vCPUs (Intel Xeon).", "r²SCAN+rVV10 single point with independent-particle optics (18 atoms, 90 k-points, 45-point k-mesh for the optics, 163 bands, k·p interpolation between the k-points, spin-polarised): 2.1 min on 16 vCPUs (Intel Xeon).", "r²SCAN+rVV10 single point with independent-particle optics (18 atoms, 90 k-points, 1 k-point for the optics, 27 empty bands, spin-polarised): 42 s on 16 vCPUs (Intel Xeon).", "Together these used 70 vCPU-minutes."]}}